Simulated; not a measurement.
{"material": "amorphous Si₆₇H₂₀C₁₃ at 2.402 g/cm³", "nominal_atomic_percent": {"C": 13.0, "H": 20.0, "Si": 67.0}, "how_its_cells_were_made": "Learned potentials (NEPs) cooled 6 melts of about 115 atoms (starting temperature 2800 to 3500 K) at 6.1 to 25 K/ps, at the stated density. Of several coolings of each, the amorphous one of lowest energy was annealed by the learned potential PET-MAD. The amorphous ones were 6 from NEP89. VASP, in r²SCAN+rVV10 without spin, then relaxed each glass's atoms at 0 K. Springs hindered gas molecules from forming while it was hot. The density is an input. So fast a quench leaves far more dangling bonds than a real film has, and the composition may really crystallise or unmix.", "caution": "Some of these results are doubtful; see the notes after them.", "remarks": ["Some of these results are doubtful; see the notes after them."], "cell": "Number 6 of 6. One cell's values scatter about the glass's.", "atoms_in_the_cell": {"C": 15, "H": 22, "Si": 75}, "structure": {"method": "A learned potential's quench, last relaxed in r²SCAN+rVV10 by our DFT code.", "cubic_cell_side_angstrom": 11.686, "positions_angstrom": {"C": [[0.72, 9.47, 5.42], [0.49, 11.12, 2.95], [2.65, 0.1, 5.09], [3.28, 0.47, 2.2], [1.8, 6.4, 1.94], [5.83, 8.07, 3.69], [1.05, 0.27, 11.68], [11.31, 0.61, 5.53], [0.36, 8.94, 1.13], [9.55, 1.13, 3.0], [9.33, 9.82, 2.77], [2.76, 9.19, 3.2], [0.65, 2.08, 2.77], [3.03, 2.25, 11.19], [1.82, 5.43, 10.74]], "H": [[8.12, 2.96, 4.61], [2.74, 6.42, 1.38], [0.12, 3.14, 0.29], [1.79, 4.75, 9.89], [1.65, 4.84, 11.64], [1.91, 9.48, 10.64], [2.69, 3.59, 3.85], [9.88, 1.29, 1.95], [10.42, 11.06, 0.85], [4.93, 0.35, 6.44], [3.7, 2.87, 10.59], [1.92, 5.65, 2.72], [8.05, 5.81, 0.7], [1.27, 9.26, 6.34], [0.99, 6.06, 1.29], [2.42, 5.99, 8.1], [0.14, 2.83, 2.18], [11.65, 0.36, 11.53], [1.04, 6.18, 10.64], [11.6, 8.21, 0.44], [11.29, 1.25, 9.53], [2.31, 2.93, 11.67]], "Si": [[3.58, 3.22, 7.26], [10.48, 3.81, 0.38], [7.16, 2.56, 1.6], [10.35, 7.23, 9.75], [3.16, 11.26, 8.83], [5.42, 2.43, 8.51], [1.39, 2.95, 4.21], [4.1, 1.48, 0.85], [4.02, 0.79, 3.94], [11.43, 4.49, 4.51], [8.79, 6.47, 3.13], [6.44, 11.51, 4.21], [5.15, 4.8, 0.05], [5.7, 0.12, 11.49], [9.54, 7.5, 7.49], [1.19, 6.05, 5.34], [2.89, 8.94, 8.73], [8.3, 11.44, 2.71], [10.91, 10.49, 5.82], [4.72, 2.75, 5.18], [7.17, 10.99, 8.08], [9.96, 0.97, 8.9], [5.38, 0.24, 9.23], [4.0, 8.22, 4.28], [6.56, 6.32, 3.96], [7.27, 7.33, 7.87], [11.58, 4.19, 8.19], [8.71, 2.77, 3.25], [1.31, 8.09, 2.52], [8.05, 4.22, 6.8], [1.35, 1.32, 5.88], [8.65, 2.45, 11.55], [1.53, 10.13, 0.24], [9.95, 1.39, 6.54], [3.39, 6.04, 4.73], [7.79, 0.44, 0.62], [1.01, 6.15, 7.62], [9.14, 9.44, 4.6], [9.09, 10.53, 9.41], [3.54, 6.15, 10.81], [5.08, 9.68, 0.49], [4.92, 4.59, 3.73], [6.31, 8.28, 1.86], [6.63, 5.86, 6.22], [6.7, 7.61, 10.13], [4.81, 6.0, 8.88], [8.04, 2.11, 9.4], [6.61, 2.44, 6.54], [1.49, 2.39, 8.08], [4.01, 8.96, 6.59], [3.65, 11.24, 6.56], [7.76, 0.5, 6.13], [1.7, 10.41, 4.2], [0.58, 8.21, 8.69], [4.37, 8.28, 10.44], [0.21, 7.91, 4.55], [10.94, 10.18, 1.95], [10.29, 4.95, 10.05], [8.28, 4.37, 9.09], [9.77, 7.27, 5.11], [6.79, 9.33, 4.81], [6.68, 6.4, 0.47], [8.6, 8.46, 1.72], [5.03, 3.37, 1.78], [10.53, 9.57, 7.88], [10.22, 3.72, 6.35], [11.22, 0.85, 3.68], [4.39, 5.4, 6.73], [3.31, 10.29, 1.77], [8.77, 8.68, 10.91], [10.04, 4.58, 2.61], [6.25, 9.16, 7.04], [1.98, 1.09, 10.18], [1.43, 0.68, 1.86], [6.1, 4.27, 9.73]]}}, "density": {"method": "It's an input.", "g_per_cm3": 2.4}, "pressure": {"method": "The static pressure at that density, in r²SCAN+rVV10 by our DFT code.", "known_error": "It was within 1.5 GPa of VASP's in 19 films. It depends on the quench, and isn't a prediction of a deposited film's stress.", "gpa": 4.7}, "thermal_conductivity": {"method": "Calculated by the harmonic theory of Allen and Feldman, in r²SCAN+rVV10 without spin, by our plane-wave PAW DFT code. That relaxed the cell's atoms again at its volume, to 0.003 eV/Å, and found its force constants by perturbation theory, at 500 eV and the k-point (¼, ¼, ¼). They were interpolated to 4×4×4 wavevectors. The long-ranged forces of the Born charges are left out in this cell, where the filled and empty levels at that k-point, which may be a defect's, lie within 0.5 eV, and the levels there are smeared by 0.05 eV. A mode's diffusivity sums its couplings to the others by the heat flux, and we gave that sum's delta function a Gaussian's standard deviation of 1.3 meV, which is four spacings of the lower half of the modes. The modes have Bose–Einstein statistics, and the structure is frozen at every temperature. Anharmonicity, the long free paths of sound waves, any electrons' heat and a film's interfaces are left out.", "known_error": "It failed its check, and can read far too low. For 17 films of silicon nitride, silicon and carbon at room temperature, it gave a median 0.7 of the measured value, and 0.4 to 1.0 for eight in ten. It told them apart no better than one constant does. Hydrogenated silicon came out at a third of the measured value, and a bulk diamond-like carbon at under a tenth. Three carbon films read 0.8 to 1.5 at room temperature, and 0.4 to 0.9 at 100 K.", "cautions": ["Some of these results are doubtful; see the notes after them."], "at_300_k_w_per_m_k": 0.636, "along_x_y_and_z_at_300_k_w_per_m_k": [0.659, 0.581, 0.669], "by_temperature_w_per_m_k": {"100 K": 0.359, "150 K": 0.483, "200 K": 0.559, "250 K": 0.606, "300 K": 0.636, "400 K": 0.671, "500 K": 0.689, "600 K": 0.7}, "notes_on_the_results": {"cautions": ["In this cell, halving or doubling the Gaussian changes the value at 100 K by 14%."]}}, "notes_on_the_results": {"caution": ["Some or all of this glass's cells have partly unmixed, into domains about as wide as a cell. So the values can depend on the cell's size, and needn't be a uniform glass's."], "remarks": ["The cells together hold free molecules, which a real film might lose: 1 C2H6."]}, "run_times": ["r²SCAN+rVV10 relaxation, perturbation theory and Allen–Feldman sums in our DFT code (112 atoms): 655 s on 16 vCPUs (AMD EPYC)."]}